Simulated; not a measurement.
{"formula": "YCoIn", "space_group": "C2/m", "property": "magnetic moments under pressure", "method": {"name": "r²SCAN, from cells of slightly less and more volume with the shape and atoms relaxed, at 0 K", "program": "dft", "known_error": "In our tests of r²SCAN on three strongly magnetic metals, the net moment's fall with pressure was within 12% of the measured one in two of them, but three times too small in YFe₂, and in 29 crystals whose d ln m/d ln V was 1 or more, another meta-GGA found no magnetic order in half, and typically differed by a factor of two in the rest."}, "notes": ["The remaining notes are on the crystal's structure and ground state.", "r²SCAN puts the magnetic metals Cr, Fe and Co too low in energy beside many of their compounds, so one that has been made can seem unstable, most of all where that element is among its competing phases.", "r²SCAN can give a metal moments that are too large, or that the real one lacks, and can choose the wrong order."], "structure": {"cell": {"a": 12.691, "b": 4.066, "c": 5.075, "beta": 103.5}, "sites": [["Y", "4i", 0.1296, 0, 0.3232], ["Co", "4i", 0.2235, 0, 0.8978], ["In", "4i", 0.422, 0, 0.2115]], "relaxed_in": "r²SCAN", "starting_structure": "a calculated one from the Alexandria database"}, "values": {"log_moment_slope_with_log_volume": 1.01, "hydrostatic_bulk_modulus_GPa": 77.8}, "ground_state": {"method": "r²SCAN", "program": "dft", "energy_above_hull_meV_per_atom": 92, "magnetic_order": "antiferromagnetic"}, "notes_on_the_results": {"notes": ["With 2% less and more volume (steps of 0.02 in ln V), and the shape and atoms relaxed, in the same magnetic order, the pressure changes by +1.62 and −1.49 GPa, which is a bulk modulus of 77.8 GPa. Each 1% of volume changes a by 0.41%, b by 0.23% and c by 0.38%, and the angles too.", "The integral of the spin density's size, which is 0.67 μB per atom, changes by −2.06% when squeezed and by +1.98% when stretched, so d ln m/d ln V is 1.01."]}, "run_times": {"this_property": ["r²SCAN relaxation in a fixed cell, 9 runs (12 atoms, 400 k-points, spin-polarised): from 30 s (2 steps) to 3.5 min (4 steps) on 16 vCPUs, summing to 12 min."]}}